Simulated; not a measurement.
{"property": "migration barrier, by several methods", "host": "Si3N4", "host_structure": "β-phase", "defect": "interstitial B", "charge": 1, "unpaired_electrons": 0, "definition": "The highest point of the lowest path that was found on which the guest can travel without end in at least one direction, counted from the defect's lowest form (a form is a relaxed local minimum), at a fixed charge and spin. As for diffusion in equilibrium, the path needn't pass through that form, though a guest that starts there has to get out of it first. The guest may take a host atom's site while that atom stays beside it (within 3.3 Å for the lowest form, unless the path has a lower one, and about 4.3 Å on the way, or 0.3 Å more in the larger cell). It leaves out the energy to form the defect, and any trapping at others. That path is r²SCAN's, for travel along [0 0 1]. A rough first look in r²SCAN tried the charges +3, +1 and −1. This one was taken as the lowest of those over part of the gap. It needn't be the stable one at a given Fermi level.", "in_every_method": "The structures are r²SCAN's, in fixed supercells on the host's r²SCAN lattice, and the other methods' values are at those. A method shares the doubts of those that it builds on. There is no zero-point, thermal or spin–orbit term, and the two functionals have no added dispersion term. The values are for supercells with no spin polarisation, and a state with opposite moments on two parts of the defect can be lower. A charged cell has a uniform background, and no correction, which would nearly cancel in a barrier.", "check_against_measurements": "Only the two functionals were set against measurements of anything like this defect. The search can miss a lower form or path, which no later method would mend, and a measured barrier can include trapping or be along a harder direction.", "methods": [{"method": "r²SCAN", "program": "dft", "how": "Plane-wave PAW DFT, on the host's r²SCAN lattice, with the supercell fixed and all atoms free. Forms were relaxed from many starts and joined by climbing-image elastic bands, in r²SCAN at 420 eV, in 126 sites with one mean-value k-point. The search then went on from its low forms and hops in 280 sites with the Γ point. In all it took 105 relaxations and 91 bands in r²SCAN. r²SCAN's barrier is from single points on the deciding structures, at 520 eV with one mean-value k-point. Those runs were made earlier, and aren't among the times below.", "known_error": "It missed 10 loosely measured barriers of interstitials, most in nitrides, by 0.43 eV on average (at worst 1.15 too low).", "barrier_eV": 0.93}, {"method": "HSE06", "program": "dft", "how": "r²SCAN's value, plus the change from r²SCAN to HSE06 in self-consistent single points, in 126 sites at 520 eV with one mean-value k-point.", "known_error": "With its own structures it did about as well as r²SCAN on those.", "barrier_eV": 1.11}, {"method": "RPA+ on r²SCAN's orbitals", "program": "dft", "how": "r²SCAN's value, plus the change from r²SCAN to exact exchange with random-phase correlation and a local short-range correction, evaluated once on r²SCAN's orbitals. That is for the whole cell of 126 sites at 500 eV, without the cores' correlation, at the one k-point (½, ½, 0).", "known_error": "It wasn't checked on this sort of defect, and was no nearer than r²SCAN to other guests' measured barriers. Another k-point moved its change by up to 0.24 eV in a test with a small gap, and by 0.03 or less in four others.", "barrier_eV": 0.91, "each_run_with_its_scf": ["25.1 minutes on 32 vCPUs, with 24 GiB", "24.1 minutes on 32 vCPUs, with 24 GiB"]}, {"method": "RPA+ on HSE06's orbitals", "program": "dft", "how": "HSE06's value, plus the change from HSE06 to exact exchange with random-phase correlation and a local short-range correction, evaluated once on HSE06's orbitals. That is for the whole cell of 126 sites at 500 eV, without the cores' correlation, at the one k-point (½, ½, 0).", "known_error": "It wasn't checked on this sort of defect, and was no nearer than r²SCAN to other guests' measured barriers. Other k-points moved its change by up to 0.05 eV in five hops in Si and Ge.", "barrier_eV": 0.92, "each_run_with_its_scf": ["27.1 minutes on 32 vCPUs, with 31 GiB", "31.1 minutes on 32 vCPUs, with 32 GiB"]}, {"method": "CCSD(T) embedded in RPA+", "program": "dft", "how": "The value in RPA+ on HSE06's orbitals, plus the change when coupled cluster with singles, doubles and perturbative triples replaces it for 42 electrons on and around 1 B, 5 N and 5 Si, in the same cell and at the same k-point. It keeps about 8 to 11 virtual natural orbitals for each occupied one, with an MP2 correction for more. The rest of the crystal stays in RPA+.", "known_error": "It wasn't checked on this sort of defect, and was no nearer than r²SCAN to other guests' measured barriers. A larger region or more virtual orbitals moved it by up to 0.03 eV in five simple closed-shell hops.", "barrier_eV": 1.01, "each_run_with_its_scf_and_rpa": ["50.3 minutes on 32 vCPUs, with 36 GiB", "50.3 minutes on 32 vCPUs, with 36 GiB"]}], "warnings_in_those_runs": {"correlation_precision": "With these settings, the correlated method runs partly below double precision."}, "structures": {"about": "r²SCAN's places in the smaller cell, in Å, of the atoms near the change, at the minimum and then at the saddle, where like atoms are paired by nearness. The saddle needn't lie beside the minimum, so the arrows needn't show a single hop, and an atom's periodic image may be nearer to the guest than the place that is shown. A star marks CCSD(T)'s region.", "unit_cell_ang": [[7.605, 0.0, 0.0], [-3.803, 6.587, 0.0], [0.0, 0.0, 2.906]], "supercell_ang": [[0.0, 0.0, 8.717], [0.0, 13.173, 0.0], [-11.408, -6.587, 0.0]], "atoms": ["B* 0.00 0.00 0.00 → 0.70 0.10 1.16", "N* 0.56 -0.50 1.36 → 0.53 -1.11 1.54", "N* 0.56 -0.50 -1.36 → 0.64 -0.38 -1.34", "N* -1.64 -0.59 0.00 → -1.82 -0.68 0.03", "Si* 0.75 1.38 1.32 → 0.84 1.91 1.38", "Si* 0.75 1.38 -1.32 → 0.82 1.38 -1.47", "Si* -1.05 -1.25 1.54 → -1.20 -1.37 1.48", "Si* -1.05 -1.25 -1.54 → -0.96 -1.11 -1.42", "Si* 2.03 -1.52 1.45 → 2.17 -1.73 1.48", "N* 1.74 1.89 0.00 → 1.61 2.16 -0.13", "N* -0.81 2.10 1.48 → -0.82 2.23 1.44", "N 3.37 -0.45 1.45 → 3.32 -0.44 1.45", "N -0.81 2.10 -1.48 → -0.80 1.99 -1.46", "N 1.58 1.77 2.86 → 1.60 2.00 2.91", "Si 2.03 -1.52 -1.45 → 2.02 -1.48 -1.44", "Si -1.62 2.50 0.00 → -1.67 2.50 -0.04", "N 2.01 -2.45 0.00 → 2.15 -2.50 -0.03", "N -1.84 -0.68 2.93 → -1.84 -0.69 2.92", "N 0.59 -0.44 4.36 → 0.63 -0.41 4.32"]}, "run_times": ["r²SCAN single point, in the DFT code, 2 runs (127 atoms): 11 s each on 16 vCPUs (AMD EPYC).", "HSE06 single point, in the DFT code, 2 runs (127 atoms): 48 to 50 s each on 16 vCPUs (AMD EPYC).", "RPA+ single point on r²SCAN's orbitals, in the DFT code, 2 runs (127 atoms): 1,445 to 1,504 s each on 32 vCPUs (AMD EPYC).", "RPA+ single point on HSE06's orbitals, in the DFT code, 2 runs (127 atoms): 1,625 to 1,868 s each on 32 vCPUs (AMD EPYC).", "CCSD(T) within RPA+ single point on HSE06's orbitals, in the DFT code, 2 runs (127 atoms): 3,021 s each on 32 vCPUs (AMD EPYC)."]}